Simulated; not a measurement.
{"formula": "BaZn2As2", "space_group": "Pnma", "property": "point defect", "of": {"defect": "Zn on Ba's site"}, "method": {"name": "r²SCAN supercell at one k-point, searched from several starting structures in PBEsol, corrected for its size, and set against HSE06's band edges", "program": "VASP 6.6.1, with our DFT code for the band edges and the permittivity, and pydefect 0.10.1 for the correction", "known_error": "This sort of defect wasn't checked systematically, but donors' levels deeper than 0.1 eV were 0.4 eV from measured ones on average, and anion vacancies' 0.6 eV; formation energies were 0.5 eV off for Schottky and Frenkel pairs, nearly all in halides, and a like calculation of neutral oxygen vacancies was 0.8 eV off."}, "notes": ["Charges from +2 to −2 were calculated, in a supercell of 60 atoms whose images lie 10.0 Å apart. There, at one mean-value k-point, away from Γ, VASP relaxed 18 defect structures with PBEsol, and then, with r²SCAN, the best at each charge that the defect held. A relaxation stops, often at its first step in the second functional, once it is predicted to gain under 4 meV more in the first or 8 meV in the second, and that gain is counted. One that runs out of steps may have up to 50 meV left. The size correction (after Kumagai and Oba) uses a static permittivity of 19 to 24 by axis, from our DFT code's perturbation theory with r²SCAN. That functional gives this crystal a direct gap of only 0.54 eV, so the permittivity is a rough one, from a coarse k-mesh that avoids the points of high symmetry.", "An electron that might trap itself beside it wasn't sought. Only the nearest neighbours are listed, so longer bonds may be left out."], "caution": "The crystal's structure or ground state is in some doubt; see the notes after the results.", "values": {"host_band_gap_eV": 0.78, "stable_charges": [0, -2], "transition_levels": [{"charges": "0/-2", "above_valence_band_eV": 0.3, "below_conduction_band_eV": 0.48}], "formation_energy_with_fermi_level_at_valence_band_top_eV": {"0": 1.16, "-1": 1.75, "-2": 1.76}, "formation_energy_with_fermi_level_in_mid_gap_eV": 0.98, "growth_for_these_energies": {"favours_the_defect": "most", "chemical_potentials_from_elements_at_0_K_eV": {"Zn": 0.0, "Ba": -3.1}, "in_equilibrium_with": ["solid Zn₃As₂ from the Materials Project"]}, "opposite_growth": {"chemical_potentials_from_elements_at_0_K_eV": {"Zn": -0.1, "Ba": -1.73}, "in_equilibrium_with": ["solid Ba₂ZnAs₂ from the Materials Project"], "adds_to_formation_energy_eV": 1.46}, "capture_of_a_carrier": {"charge_before": -1, "captures": "hole", "zero_phonon_line_eV": 0.6, "relaxation_energy_eV": 0.5, "mean_phonon_energy_meV": 11, "huang_rhys_factor": 46.1, "classical_barrier_to_nonradiative_capture_eV": 0.0, "emission_peak_if_radiative_eV": null, "emission_width_at_300_K_eV": null}}, "structure": {"cell": {"a": 10.032, "b": 4.246, "c": 10.874}, "sites": [["Ba", "4c", 0.247, 0.25, 0.3262], ["Zn", "4c", 0.048, 0.25, 0.6172], ["Zn", "4c", 0.099, 0.25, 0.0505], ["As", "4c", 0.3504, 0.25, 0.0399], ["As", "4c", 0.4788, 0.25, 0.6595]], "relaxed_in": "r²SCAN", "starting_structure": "a measured one from the Crystallography Open Database"}, "ground_state": {"method": "r²SCAN", "program": "our DFT code", "energy_above_hull_meV_per_atom": 0, "magnetic_order": "none"}, "notes_on_the_results": {"notes": ["Aligned by the mean electrostatic potential, HSE06's valence-band top lies 0.17 eV below r²SCAN's, and its conduction-band bottom 0.10 eV above r²SCAN's, whose gap is 0.51 eV with the supercell's settings. Unless it is said below, a deep level stays put while those edges move, so its depth changes by that edge's shift.", "The level (0/−2) takes more than one electron at once (negative U), and there the charge −1 lies 0.29 eV higher.", "At a charge of 0, it has 3 As at 2.47 to 2.60 Å and 3 Zn at 2.59 to 3.76 Å, where Ba had 7 As at 3.28 to 3.60 Å and 9 Zn at 3.35 to 3.78 Å (of which 6 Zn are now 3.86 to 4.95 Å away and 4 As are now 3.76 to 4.92 Å away), and lies 1.7 Å off the site. At a charge of −2, it has 7 Zn at 2.49 to 3.62 Å and 4 As at 2.92 to 3.60 Å, where Ba had 7 As at 3.28 to 3.60 Å and 9 Zn at 3.35 to 3.78 Å (of which 2 Zn are now 4.03 Å away and 3 As are now 3.74 to 3.88 Å away), and lies 0.5 Å off the site, and one Zn atom has moved 1.3 Å towards the defect's site.", "At a charge of −1 the defect can capture a hole from the valence-band top, which frees 0.60 eV. The atoms then move, by 6.7 amu^½ Å in mass-weighted distance, and give 0.50 eV to phonons, so the emission peaks at 0.10 eV. Of that relaxation, 0.06 eV is the correction for the cell's size, mostly for the ions' polarisation beyond it. The motion and its forces are only those within the cell. By the forces that set off that motion, the phonons' mean energy is 11 meV, and so the Huang–Rhys factor is 46. That makes the band 0.17 eV wide at half its height in the cold, and 0.38 eV at 300 K. The two states' parabolas cross 0.00 eV up, which is the classical barrier to capture without light. Any error in HSE06's gap passes into these energies. This capture is at the level (0/−1), 0.60 eV above the valence-band top and 0.18 eV below the conduction-band bottom. That isn't among the levels above, since the state at a charge of −1 misses being stable by 0.29 eV where it comes nearest. In that state, with one unpaired electron and 44% of the atoms' spin on one Zn, it has 4 As at 2.65 to 3.44 Å and 6 Zn at 2.85 to 3.82 Å, where Ba had 7 As at 3.28 to 3.60 Å and 9 Zn at 3.35 to 3.78 Å (of which 3 Zn are now 4.28 to 4.47 Å away and 3 As are now 3.96 to 4.31 Å away), and lies 1.0 Å off the site. Stiff modes rule the phonons' mean energy, so the Huang–Rhys factor is a lower bound. By these energies so much of what the capture frees goes to phonons that it would hardly give light, so its peak and width are only for information. In our tests in GaN, this method's emission peaks were 0.15 to 0.9 eV too low.", "The remaining notes are on the crystal's structure and ground state.", "Learned potentials relaxed some other structures of this formula and put them higher, and DFT didn't calculate them, so one may still be lower.", "At its size, the gap in r²SCAN is typically 20 to 40% too narrow, by our tests, and can be under half the real one."]}, "run_times": {"this_property": ["Our DFT code, r²SCAN single point (20 atoms, 24 k-points): 17 s on 4 vCPUs (Intel Xeon 6975P-C).", "Our DFT code, HSE06 single point (20 atoms, 32 k-points): 1.8 min on 32 vCPUs (AMD EPYC).", "Our DFT code, r²SCAN single point with band energies (20 atoms, 63 k-points, bands at 4 k-points): 18 s on 4 vCPUs (AMD EPYC 9R45).", "Our DFT code, r²SCAN DFPT permittivity and Born charges with their ground state (20 atoms, 20 k-points): 46 s on one H100 GPU.", "Our DFT code, r²SCAN DFPT Γ-point phonons with their ground state (20 atoms, 20 k-points): 24 min on 16 vCPUs (AMD EPYC).", "pydefect, finite-size charge corrections, 18 runs: 2 to 3 s each on 4 vCPUs, summing to 51 s.", "Its runs, timed or not, include those on the perfect crystal, and any on an element, but not those behind its hull of competing phases."]}}